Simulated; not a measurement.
{"formula": "LiTl3Se2", "space_group": "C2/m", "property": "orbital make-up of the electronic states", "method": {"name": "r²SCAN+rVV10, with Löwdin's projections of the states", "program": "our DFT code", "known_error": "In our tests on 61 crystals, our DFT code and VASP agreed within 0.05 eV on a centre and 1 point on a share nine times in ten, but another choice of orbitals often changes a share by 10 to 60% of itself, and typically moves a centre by 0.1 eV, or by 0.3 for an early metal's d and 0.7 for a metal's p."}, "notes": ["Our DFT code projects the states on free atoms' orbitals, made orthogonal by Löwdin's method, and our own script averages over energy, so counts and shares are approximate.", "A shell's centre is the mean energy of the middle 80% of its filled states, over all its element's atoms, and its marks are the means around their 10% and 90% points. Its count includes its share of the bonds, so a formally empty shell has one too.", "Energies are from the valence-band top, and states are counted down to −17 eV. A shell may have gaps between its marks, so its centre is a mean and needn't be a level. Weight in a distant band can pull a mark far out, and the centre too.", "The shares of the highest filled and the lowest empty state are means over any states that are degenerate with them. Those within 0.3 eV can differ, since a flatter band nearby can outweigh that state.", "The rest of the states lies in shells that aren't named, such as most elements' outer s, or in no orbital, as between the atoms. Most metals' empty p shells aren't projected on, so their neighbours' counts and shares take in part of that weight.", "These states are calculated without spin–orbit coupling, which would split Se 4p and Tl 6p.", "The remaining notes are on the crystal's structure and ground state.", "Without spin–orbit coupling, a narrow gap in r²SCAN+rVV10 of a compound of Sb, Te, Hg or Tl can be too wide as well as too narrow.", "With spin–orbit coupling a gap in r²SCAN+rVV10 is usually too narrow, so it needn't be nearer the real one than the gap without."], "values": {"filled_shells": {"Tl 6s": {"electrons_per_atom": 1.7, "centre_eV": -4.72, "lower_mark_eV": -6.5, "upper_mark_eV": -0.9}, "Tl 6p": {"electrons_per_atom": 1.1, "centre_eV": null, "lower_mark_eV": null, "upper_mark_eV": -0.8}, "Se 4p": {"electrons_per_atom": 4.7, "centre_eV": -1.83, "lower_mark_eV": -4.8, "upper_mark_eV": -0.6}}, "shares_within_0.3_eV_of_the_valence_band_top_percent": {"Se 4p": 63, "Tl 6s": 24, "Tl 6p": 11, "the rest": 3}, "shares_within_0.3_eV_of_the_conduction_band_bottom_percent": {"Tl 6p": 72, "Se 4p": 12, "Tl 6s": 3, "the rest": 12}, "shares_of_the_highest_filled_state_percent": {"Se 4p": 67, "Tl 6s": 23, "Tl 6p": 8, "the rest": 3}, "shares_of_the_lowest_empty_state_percent": {"Tl 6p": 74, "Se 4p": 11, "Tl 6s": 2, "the rest": 13}}, "structure": {"cell": {"a": 17.014, "b": 4.17, "c": 11.747, "beta": 123.32}, "sites": [["Li", "4i", 0.0741, 0, 0.1531], ["Tl", "4i", 0.1441, 0, 0.5022], ["Tl", "4i", 0.2599, 0, 0.8549], ["Tl", "4i", 0.4446, 0, 0.2578], ["Se", "4i", 0.1054, 0, 0.9582], ["Se", "4i", 0.3562, 0, 0.6867]], "relaxed_in": "r²SCAN+rVV10", "starting_structure": "a calculated one from the Alexandria database"}, "ground_state": {"method": "r²SCAN+rVV10", "program": "our DFT code", "energy_above_hull_meV_per_atom": 35, "magnetic_order": "none"}, "notes_on_the_results": {"notes": ["Part of Tl 6p lies far down, among the s bands, which pull its lower mark down to −11.5 eV, and can pull its centre too, which comes out at −3.47 eV, so neither is given as a value."]}, "run_times": {"this_property": ["Our DFT code, r²SCAN+rVV10 single point with density of states (12 atoms, 7×7×7 k-mesh, 14×14×14 k-mesh for the density of states): 2.8 min on 16 vCPUs (Intel Xeon)."]}}